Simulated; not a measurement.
{"formula": "GaSiO3", "space_group": "P-31m", "property": "Seebeck coefficient against doping and temperature", "of": {"carriers": "holes"}, "method": {"name": "Boltzmann equation at a constant relaxation time, on HSE06's bands with spin–orbit coupling, as our own script fitted them to its levels and r²SCAN's", "program": "The DFT code and BoltzTraP2 26.3.1", "known_error": "In our only tests with gaps over 1 eV in r²SCAN, on three oxides and TiCoSb, whose gaps reach 2.2 eV, it fell short of all 14 measured coefficients, typically by a third."}, "notes": ["BoltzTraP2 interpolated the bands from 124 k-points that symmetry leaves distinct, and misses further points near the edges by about 1 meV.", "Each mass is that of one parabolic band with as many holes and the same conductivity or Seebeck coefficient.", "The values without an axis are for grains of all orientations side by side.", "While one sign of carrier conducts, the coefficient depends on how the relaxation time changes with energy, and not on its length. The second set of values has scattering in proportion to the density of states, which in doped crystals missed measurements by more, nearly always falling short, and sometimes had the wrong sign.", "Doping only moves the Fermi level in the static crystal's bands, which is crude at 10²¹ per cm³. Phonon drag and polarons are left out, and whether the crystal can be so doped or so heated isn't calculated.", "The remaining notes are on the crystal's structure and ground state.", "The gap in r²SCAN is typically 20 to 30% too narrow, by our tests."], "structure": {"cell": {"a": 4.656, "c": 6.083}, "sites": [["Ga", "2e", 0, 0, 0.3036], ["Si", "2c", "1/3", "2/3", 0], ["O", "6k", 0.3648, 0, 0.16]], "relaxed_in": "r²SCAN", "starting_structure": "a calculated one from the Alexandria database"}, "values": {"net_doping_per_cm3": [1e+18, 1e+19, 1e+20, 1e+21], "seebeck_coefficient_microvolt_per_K": {"300 K": [471, 277, 110, 53], "600 K": [573, 376, 194, 98], "900 K": [651, 454, 267, 134]}, "seebeck_coefficient_with_scattering_by_density_of_states_microvolt_per_K": {"300 K": [417, 225, 70, -15], "600 K": [506, 310, 126, 0], "900 K": [562, 364, 174, 29]}, "seebeck_coefficient_by_axis_microvolt_per_K": {"a": {"300 K": [472, 278, 111, 54], "600 K": [575, 378, 196, 100], "900 K": [654, 457, 269, 136]}, "c": {"300 K": [471, 276, 109, 53], "600 K": [572, 376, 193, 97], "900 K": [650, 453, 266, 133]}}, "conductivity_over_relaxation_time_1e18_per_ohm_m_s": {"300 K": [0.044, 0.44, 4.1, 31], "600 K": [0.04, 0.4, 3.8, 29], "900 K": [0.035, 0.35, 3.4, 27]}, "conductivity_over_relaxation_time_by_axis_1e18_per_ohm_m_s": {"a": {"300 K": [0.018, 0.18, 1.7, 13], "600 K": [0.017, 0.17, 1.6, 13], "900 K": [0.015, 0.15, 1.4, 12]}, "c": {"300 K": [0.096, 0.95, 8.9, 66], "600 K": [0.087, 0.86, 8.2, 63], "900 K": [0.076, 0.76, 7.3, 59]}}, "fermi_level_below_the_valence_band_top_eV": {"300 K": [-0.08, -0.01, 0.08, 0.31], "600 K": [-0.21, -0.09, 0.05, 0.29], "900 K": [-0.38, -0.2, -0.01, 0.25]}, "conductivity_mass_in_electron_masses": {"300 K": [0.64, 0.64, 0.68, 0.92], "600 K": [0.7, 0.71, 0.74, 0.96], "900 K": [0.8, 0.8, 0.83, 1.0]}, "seebeck_mass_in_electron_masses": {"300 K": [0.84, 0.84, 0.87, 1.8], "600 K": [0.93, 0.93, 0.98, 1.8], "900 K": [1.1, 1.1, 1.2, 1.7]}, "highest_power_factor_over_relaxation_time_1e10_W_per_m_K2_s": {"300 K": 8.7, "600 K": 28, "900 K": 49}, "doping_at_that_power_factor_per_cm3": {"300 K": 1e+21, "600 K": 1e+21, "900 K": 1e+21}, "seebeck_coefficient_at_that_power_factor_microvolt_per_K": {"300 K": 53, "600 K": 98, "900 K": 134}, "with_a_coefficient_of_at_least_100_microvolt_per_K": {"highest_power_factor_over_relaxation_time_1e10_W_per_m_K2_s": {"300 K": 5.0, "600 K": 27}, "doping_at_that_power_factor_per_cm3": {"300 K": 7e+19, "600 K": 9e+20}, "seebeck_coefficient_at_that_power_factor_microvolt_per_K": {"300 K": 135, "600 K": 100}}, "gap_of_these_bands_eV": 5.44}, "ground_state": {"method": "r²SCAN", "program": "dft", "energy_above_hull_meV_per_atom": 59, "magnetic_order": "none"}, "notes_on_the_results": {"notes": ["The bands are r²SCAN's, corrected by a fit to HSE06's own levels at 54 k-points. Near the edges the fit misses a point that is left out of it by about 2 meV, on average.", "The bands have a gap of 5.44 eV, against a gap of 4.58 eV in r²SCAN with spin–orbit coupling.", "Within 0.3 eV of their top, the valence bands have maxima at A (one valley) and at a point near k = (0.67, −0.33, 0.2) (2 valleys, 0.27 eV lower). Here k is in the reciprocal axes of the conventional cell. Valleys with a barrier of under 15 meV between them count as one.", "The highest power factor is sought among the dopings of 10¹⁷ to 10²¹ per cm³ that give the coefficient the carriers' own sign, and leave the Fermi level within 0.5 eV of the gap. At 300, 600 and 900 K it is still rising at one of those limits. At 300 and 600 K its coefficient is under 100 μV/K in size, so the carriers' own conduction of heat would leave a poor thermoelectric."]}, "run_times": {"this_property": ["r²SCAN+SOC single point with band energies, 3 runs (10 atoms, 81 k-points): from 8 s (bands at 40 k-points) to 11 s (bands at 50 k-points) on 16 vCPUs (AMD EPYC), summing to 29 s.", "r²SCAN+SOC single point with band energies (10 atoms, 81 k-points, bands at 9 k-points): 12 s on 4 vCPUs (AMD EPYC).", "Gaussian-process model of a hybrid's correction to the bands, 3 runs: 1 s each on 4 vCPUs (AMD EPYC), summing to 3 s.", "HSE06+SOC single point with band energies, 2 runs (10 atoms, 48 k-points, light settings): 57 s (bands at 20 k-points) and 75 s (bands at 25 k-points) on 16 vCPUs.", "BoltzTraP2, band interpolation and Boltzmann transport (10 atoms, 4 bands, 124 irreducible k-points): 5 s on 4 vCPUs (AMD EPYC).", "BoltzTraP2, band interpolation and search for valleys (10 atoms, 4 bands, 124 irreducible k-points): 2 s on 4 vCPUs (AMD EPYC).", "Together these used 44 vCPU-minutes."]}}